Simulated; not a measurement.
{"formula": "C5H6ClN3O2", "space_group": "P-1", "property": "orbital make-up of the electronic states", "method": {"name": "r²SCAN+rVV10, with Löwdin's projections of the states", "program": "our DFT code", "known_error": "In our tests on 61 crystals, our DFT code and VASP agreed within 0.05 eV on a centre and 1 point on a share nine times in ten, but another choice of orbitals often changes a share by 10 to 60% of itself, and typically moves a centre by 0.1 eV, or by 0.3 for an early metal's d and 0.7 for a metal's p."}, "notes": ["Our DFT code projects the states on free atoms' orbitals, made orthogonal by Löwdin's method, and our own script averages over energy, so counts and shares are approximate.", "A shell's centre is the mean energy of the middle 80% of its filled states, over all its element's atoms, and its marks are the means around their 10% and 90% points. Its count includes its share of the bonds, so a formally empty shell has one too.", "What a shell has below the lowest energy that is counted, as in the 2s bands of N, O and F, is left out, so its count can be short.", "Energies are from the valence-band top, and states are counted down to −12 eV. A shell may have gaps between its marks, so its centre is a mean and needn't be a level. Weight in a distant band can pull a mark far out, and the centre too.", "The shares of the highest filled and the lowest empty state are means over any states that are degenerate with them. Those within 0.3 eV can differ, since a flatter band nearby can outweigh that state.", "The rest of the states lies in shells that aren't named, such as most elements' outer s, or in no orbital, as between the atoms.", "The remaining notes are on the crystal's structure and ground state.", "In a crystal of molecules, the gap in r²SCAN+rVV10 was typically 35 to 45% narrower than by G₀W₀ in our tests."], "structure": {"cell": {"a": 6.64, "b": 6.938, "c": 8.413, "alpha": 66.74, "beta": 81.18, "gamma": 70.46}, "sites": [["C", "2i", 0.2337, 0.2566, 0.1894], ["C", "2i", 0.2389, 0.7311, 0.09], ["C", "2i", 0.2449, 0.5702, 0.2695], ["C", "2i", 0.2492, 0.2564, 0.4841], ["C", "2i", 0.2612, 0.4128, 0.5432], ["H", "2i", 0.0834, 0.7813, 0.0331], ["H", "2i", 0.1036, 0.1835, 0.2268], ["H", "2i", 0.2099, 0.3812, 0.0597], ["H", "2i", 0.2683, 0.8756, 0.0909], ["H", "2i", 0.3603, 0.6634, 0.0069], ["H", "2i", 0.385, 0.1287, 0.1919], ["O", "2i", 0.2672, 0.5442, 0.7507], ["O", "2i", 0.2968, 0.1974, 0.8279], ["N", "2i", 0.2382, 0.359, 0.3093], ["N", "2i", 0.2571, 0.6055, 0.4095], ["N", "2i", 0.2759, 0.3838, 0.7162], ["Cl", "2i", 0.2431, 0.9957, 0.5814]], "relaxed_in": "r²SCAN+rVV10", "starting_structure": "a measured one from the Crystallography Open Database"}, "values": {"filled_shells": {"C 2p": {"electrons_per_atom": 2.7, "centre_eV": -5.25, "lower_mark_eV": -9.1, "upper_mark_eV": -1.3}, "H 1s": {"electrons_per_atom": 0.7, "centre_eV": -5.16, "lower_mark_eV": -9.4, "upper_mark_eV": -3.1}, "O 2p": {"electrons_per_atom": 4.4, "centre_eV": -3.38, "lower_mark_eV": -8.3, "upper_mark_eV": -1.1}, "N 2p": {"electrons_per_atom": 2.9, "centre_eV": -5.32, "lower_mark_eV": -9.4, "upper_mark_eV": -1.4}, "Cl 3p": {"electrons_per_atom": 4.9, "centre_eV": -3.59, "lower_mark_eV": -7.2, "upper_mark_eV": -1.2}}, "shares_within_0.3_eV_of_the_valence_band_top_percent": {"C 2p": 59, "Cl 3p": 13, "N 2p": 12, "O 2p": 10, "H 1s": 4, "the rest": 1}, "shares_within_0.3_eV_of_the_conduction_band_bottom_percent": {"O 2p": 42, "N 2p": 34, "C 2p": 17, "Cl 3p": 3, "H 1s": 1, "the rest": 3}, "shares_of_the_highest_filled_state_percent": {"C 2p": 59, "Cl 3p": 13, "N 2p": 13, "O 2p": 10, "H 1s": 4, "the rest": 1}, "shares_of_the_lowest_empty_state_percent": {"O 2p": 42, "N 2p": 32, "C 2p": 18, "Cl 3p": 4, "H 1s": 2, "the rest": 3}}, "ground_state": {"method": "r²SCAN+rVV10", "program": "our DFT code", "energy_above_hull_meV_per_atom": 444, "magnetic_order": "none"}, "notes_on_the_results": {"notes": ["The remaining notes are on the crystal's structure and ground state.", "Its volume ends 6% smaller than in the measured structure from which it began. The calculation leaves out thermal and zero-point expansion."]}, "run_times": {"this_property": ["Our DFT code, r²SCAN+rVV10 single point with density of states (34 atoms, 4×4×4 k-mesh, 567-point k-mesh for the density of states): 1.9 min on 16 vCPUs (Intel Xeon)."]}}